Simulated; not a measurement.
{"material": "amorphous Al₆₀Mg₃₄Zr₆ oxide", "nominal_atomic_percent": {"Al": 25.42, "Mg": 14.41, "O": 57.63, "Zr": 2.54}, "how_its_cells_were_made": "The learned potential PET-MAD-S 1.6 cooled 6 melts of about 102 atoms (starting temperature 3200 to 3400 K) at 69 to 74 K/ps, with its pressure corrected to DFT's, to 45% of their starting temperature, and then to 300 K in a few ps. VASP, in r²SCAN+rVV10 without spin, then relaxed each glass's atoms and volume at 0 K. Springs kept the hot anions from pairing. So fast a quench leaves more disorder than a real glass has, and the composition may really crystallise or unmix.", "cell": "Number 2 of 6. One cell's values scatter about the glass's.", "atoms_in_the_cell": {"Al": 26, "Mg": 14, "O": 59, "Zr": 3}, "structure": {"method": "A learned potential's quench, last relaxed in r²SCAN+rVV10 by our DFT code.", "cubic_cell_side_angstrom": 10.396, "positions_angstrom": {"Al": [[0.31, 3.45, 5.79], [9.43, 6.96, 8.99], [8.6, 2.5, 9.41], [1.03, 7.24, 3.76], [5.53, 0.59, 4.81], [8.38, 1.63, 4.2], [4.86, 8.5, 0.6], [6.29, 6.18, 1.96], [9.32, 6.45, 6.09], [10.05, 10.2, 2.24], [7.79, 1.15, 6.95], [3.48, 3.04, 5.56], [8.68, 5.65, 3.48], [0.63, 2.18, 3.14], [5.75, 5.19, 4.85], [6.34, 7.9, 6.29], [3.46, 0.08, 6.57], [3.03, 2.36, 0.95], [5.14, 3.8, 7.89], [4.23, 0.09, 2.52], [5.83, 3.52, 0.11], [1.87, 9.87, 4.5], [8.75, 7.86, 1.51], [5.24, 0.68, 8.96], [7.91, 4.38, 7.12], [6.98, 9.15, 8.88]], "Mg": [[9.09, 9.24, 5.12], [2.58, 4.77, 3.34], [5.76, 3.12, 2.85], [6.66, 6.35, 9.26], [7.41, 0.71, 1.84], [1.57, 8.26, 1.32], [9.89, 9.69, 9.78], [3.39, 5.95, 6.39], [2.46, 10.26, 9.87], [2.01, 3.51, 8.6], [2.56, 6.64, 9.63], [8.43, 3.41, 1.54], [0.4, 1.79, 0.23], [0.37, 0.9, 7.46]], "O": [[1.06, 9.65, 8.48], [1.97, 4.82, 10.04], [5.81, 9.79, 10.14], [2.63, 6.9, 7.79], [7.03, 1.44, 5.39], [7.57, 2.44, 2.93], [10.31, 7.07, 7.38], [5.92, 7.12, 0.51], [9.82, 1.69, 1.88], [8.02, 7.64, 5.82], [0.82, 10.08, 0.77], [8.56, 9.59, 1.08], [5.13, 2.41, 9.0], [3.25, 8.75, 5.96], [5.08, 6.23, 3.25], [4.53, 3.89, 4.38], [4.87, 8.86, 2.33], [0.97, 0.47, 3.4], [6.21, 4.35, 6.58], [0.75, 2.83, 7.32], [6.71, 0.27, 8.0], [0.64, 7.14, 10.01], [9.99, 6.35, 4.45], [4.52, 3.17, 1.25], [2.15, 2.02, 9.85], [7.76, 6.96, 2.64], [3.2, 8.29, 0.12], [8.67, 10.39, 3.57], [6.14, 7.88, 8.03], [1.51, 6.16, 2.23], [9.9, 2.51, 4.52], [5.75, 9.25, 5.27], [6.65, 4.55, 1.42], [2.56, 6.4, 4.66], [9.69, 3.62, 10.25], [7.99, 2.75, 7.77], [1.89, 3.51, 4.89], [4.38, 1.52, 5.97], [1.88, 3.02, 2.18], [9.38, 4.63, 6.18], [3.79, 0.03, 8.29], [5.57, 4.79, 9.25], [3.51, 0.65, 1.09], [10.24, 8.25, 2.47], [8.83, 6.52, 0.29], [1.79, 0.36, 6.13], [8.58, 8.53, 8.97], [9.6, 4.69, 2.37], [3.54, 4.0, 7.11], [9.19, 0.31, 6.44], [9.59, 1.11, 9.2], [7.26, 2.33, 0.16], [7.34, 4.94, 4.3], [8.21, 5.76, 8.18], [5.16, 6.65, 5.73], [2.31, 8.49, 3.24], [5.62, 1.0, 3.05], [3.64, 10.38, 4.15], [0.63, 8.59, 5.13]], "Zr": [[4.13, 7.94, 4.14], [0.33, 5.32, 0.74], [1.49, 8.35, 7.08]]}}, "density": {"method": "The volume that VASP's r²SCAN+rVV10 gave after the learned potential's quench.", "known_error": "It was 4% from the measured density (root mean square) in 45 oxide glasses and dense films.", "g_per_cm3": 3.34}, "thermal_conductivity": {"method": "Calculated by the harmonic theory of Allen and Feldman, in r²SCAN+rVV10 without spin, by our plane-wave PAW DFT code. That relaxed the cell's atoms again at its volume, to 0.003 eV/Å, and found its force constants by perturbation theory, at 500 eV and Γ. They were interpolated to 4×4×4 wavevectors, with the long-ranged forces of the Born charges. A mode's diffusivity sums its couplings to the others by the heat flux, and we gave that sum's delta function a Gaussian's standard deviation of 1.4 meV, which is four spacings of the lower half of the modes. The modes have Bose–Einstein statistics, and the structure is frozen at every temperature. Anharmonicity, the long free paths of sound waves, any electrons' heat and a film's interfaces are left out.", "known_error": "It usually reads low, and it failed its check on films. For about 55 bulk oxide glasses at room temperature, it gave a median 0.8 of the measured value, and 0.65 to 1.1 for eight in ten. About a quarter of those were measured as diffusivities, which we multiplied by our own heat capacities. For 19 oxide and nitride films the median was 0.8 too, but that range was 0.5 to 1.6, and it predicted the changes between one laboratory's films no better than assuming none. In–Zn and In–Ga–Zn oxides read 0.45 to 0.75, and no oxide of Hf or Zr could be checked. Other temperatures are nearly unchecked, and the cold values can be much lower still, as Si₃N₄'s was at 100 K.", "at_300_k_w_per_m_k": 1.42, "along_x_y_and_z_at_300_k_w_per_m_k": [1.35, 1.33, 1.57], "by_temperature_w_per_m_k": {"100 K": 0.559, "150 K": 0.881, "200 K": 1.12, "250 K": 1.29, "300 K": 1.42, "400 K": 1.57, "500 K": 1.66, "600 K": 1.71}}, "dielectric_response": {"method": "Perturbation theory in r²SCAN+rVV10 by our DFT code, on a shifted 2×2×2 mesh, with the ions' part from the harmonic modes at Γ. One soft mode can dominate that part in a cell.", "known_error": "These weren't themselves checked against measurements. In 356 oxide cells both constants were a median 2% above those of a method in VASP, whose static constant erred by about 25% against measured oxides. That one was 1.6 to 1.8 times too high for five of nine films with much La or Zr, and only 0.4 to 0.6 of the four highest measured constants, those of Nb₂O₅, SrTa₂O₆, LaLuO₃ and a bismuth borate.", "electronic_dielectric_constant": 2.98, "static_dielectric_constant": 10.9, "mean_born_charges_e": {"Al": 2.71, "Mg": 2.03, "O": -1.9, "Zr": 4.34}}, "run_times": ["r²SCAN+rVV10 relaxation, perturbation theory with a field and Allen–Feldman sums in our DFT code (102 atoms): 409 s on 16 vCPUs (AMD EPYC)."]}